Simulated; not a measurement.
{"formula": "SrBi2O4", "space_group": "C2/m", "property": "one free layer's structure and bands, and the energy to peel it off the crystal", "method": {"name": "r²SCAN+rVV10, with HSE06 for the gap that is marked so", "program": "dft", "known_error": "In our tests its exfoliation energies lay within the wide scatter of measurements for three crystals and 35% under the one measurement for a fourth, the gaps of 11 monolayers were on average a fifth narrower than tunnelling spectra give on a substrate (which itself narrows them), and the ionisation energies of three dichalcogenides were within 0.15 eV of the usual values on a substrate, so that with the narrow gaps their affinities came out 0.4 to 0.6 eV too large, while wide-gap BN's ionisation energy was 1.5 eV too small. Those tests were all without HSE06."}, "notes": ["Here k is in the reciprocal vectors of the layer's cell.", "The layer's other figures leave out spin–orbit coupling.", "The layer was relaxed with about 14 Å of vacuum between its images, keeping its symmetry, and wasn't tested for distortions or unstable vibrations. Its cell is converged to about 0.3% by its stress, with any steps made between relaxations in fixed cells.", "The space group and the ground state are the bulk crystal's, as are the sizes of the errors in the later notes, though their warnings about the method hold for the layer too.", "The remaining notes are on the crystal's structure and ground state.", "Without spin–orbit coupling, a wide gap in r²SCAN+rVV10 of an oxide of Bi is typically within about 10% of the measured edge of absorption.", "With spin–orbit coupling a gap in r²SCAN+rVV10 is usually too narrow, so it needn't be nearer the real one than the gap without."], "caution": "Some of these results are doubtful; see the notes after them.", "structure": {"free_layer": {"layer_group_in_its_standard_setting": "p2_1/m11", "cell": {"a": 4.323, "b": 5.929, "gamma": 90.0}, "columns": ["element", "x", "y", "height_Å"], "atoms": [["Sr", 0.25, 0.7647, -0.315], ["Sr", 0.75, 0.2353, 0.315], ["Bi", 0.75, 0.7994, -3.379], ["Bi", 0.25, 0.3318, -2.812], ["Bi", 0.75, 0.6682, 2.812], ["Bi", 0.25, 0.2006, 3.379], ["O", 0.25, 0.6978, -3.01], ["O", 0.75, 0.4496, -2.912], ["O", 0.75, 0.9453, -1.541], ["O", 0.25, 0.3519, -0.805], ["O", 0.75, 0.6481, 0.805], ["O", 0.25, 0.0547, 1.541], ["O", 0.25, 0.5504, 2.912], ["O", 0.75, 0.3022, 3.01]], "relaxed_in": "r²SCAN+rVV10"}, "bulk_crystal": {"cell": {"a": 19.22, "b": 4.328, "c": 5.991, "beta": 93.55}, "sites": [["Sr", "4i", 0.2349, 0, 0.2605], ["Bi", "4i", 0.101, 0, 0.812], ["Bi", "4i", 0.4248, 0, 0.7258], ["O", "4i", 0.0914, 0, 0.1713], ["O", "4i", 0.2056, 0, 0.8501], ["O", "4i", 0.3268, 0, 0.5764], ["O", "4i", 0.4057, 0, 0.074]], "relaxed_in": "r²SCAN+rVV10", "starting_structure": "a calculated one from the Materials Project"}}, "values": {"exfoliation_energy_meV_per_Å2": 22.0, "exfoliation_energy_meV_per_atom": 41, "layer_band_gap_eV": 3.6, "layer_gap_is_direct": false, "layer_least_direct_gap_eV": 3.73, "layer_valence_top_at": "Γ", "layer_conduction_bottom_at": "a point near k = (0.35, 0.5)", "layer_band_gap_hse06_eV": 4.31, "layer_band_gap_with_spin_orbit_eV": 3.34, "layer_ionisation_energy_eV": 4.9, "layer_electron_affinity_eV": 1.3, "layer_magnetic_order": "none", "layer_thickness_between_outermost_nuclei_Å": 6.76, "layer_strain_when_freed_percent": {"least": -1.0, "greatest": -0.1}, "layer_spacing_in_the_crystal_Å": 9.59, "shortest_contact_between_layers_Å": 3.4}, "ground_state": {"method": "r²SCAN+rVV10", "program": "dft", "energy_above_hull_meV_per_atom": 0, "magnetic_order": "none"}, "notes_on_the_results": {"notes": ["Where the edges lie is less sure than the gap, since other valleys may come close.", "In HSE06, by the DFT code, at the same positions and without spin–orbit coupling, the layer's gap is 4.31 eV, direct or nearly so. The crystal's gap in HSE06 is 3.73 eV.", "In the DFT code's r²SCAN+rVV10, the layer's gap is 3.34 eV with spin–orbit coupling and 3.60 eV without.", "The shortest contact between the crystal's layers is Bi–O, which may be partly a chemical bond, unlike those in the van der Waals crystals of our tests."]}, "run_times": {"this_property": ["r²SCAN+rVV10 single point, 8 runs (14 atoms): from 13 s (72 k-points) to 43 s (18 k-points, cell with vacuum) on 4 vCPUs, summing to 3.8 min.", "r²SCAN+rVV10 single point (14 atoms, 72 k-points): 6 s on 16 vCPUs (AMD EPYC).", "r²SCAN+rVV10 relaxation in a fixed cell, 4 runs (14 atoms, 24 k-points, cell with vacuum): from 58 s (6 steps) to 91 s (7 steps) on 16 vCPUs, summing to 4.6 min.", "r²SCAN+rVV10 single point with band energies, 4 runs (14 atoms): from 10 s (18 k-points, bands at 31 k-points) to 27 s (18 k-points, bands at 53 k-points) on 16 vCPUs, summing to 72 s.", "HSE06 single point with band energies, 2 runs (14 atoms): 65 s (25 k-points, bands at 5 k-points) and 3.2 min (18 k-points, bands at 3 k-points, cell with vacuum) on 16 vCPUs.", "r²SCAN+rVV10+SOC single point with band energies, 2 runs (14 atoms, 18 k-points, cell with vacuum): 43 s (bands at 14 k-points) and 2.1 min (with a search for the band edges) on 16 vCPUs (AMD EPYC).", "Together these used 3.7 vCPU-hours."]}}